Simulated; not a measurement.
{"formula": "Ba4B11O20F", "space_group": "Cmc2_1", "property": "relaxed structure and ground state", "method": {"name": "PBE0", "program": "dft", "in_general": "The crystal is relaxed with density functional theory in a plane-wave PAW code, using PBE0, a hybrid functional with a quarter of exact exchange, with spin. DFT starts from a learned potential's guess (PET-MAD or PET-OMat) where that lies near the starting structure, and from the starting structure too where the guess goes far. A few collinear magnetic orders are tried wherever a moment survives, and the relaxation keeps the starting symmetry unless such an order lowers it. All this is at 0 K, for perfectly ordered crystals, without zero-point energy, spin–orbit coupling, a Hubbard U or long-range dispersion forces. Here r²SCAN relaxes each crystal first and searches its magnetic orders. PBE0 then relaxes it again on a coarser k-mesh, and its energy is corrected to the usual mesh by the change that r²SCAN shows between the two. In HSE06, where we tested it, that leaves an error of about 2 meV per atom in an insulator, and up to 20 in a metal. Where both functionals give a crystal no moments and a gap of over 0.15 eV, and r²SCAN shows that the coarser mesh displaces its structure, that is corrected in the same way."}, "structure": {"cell": {"a": 18.885, "b": 10.767, "c": 8.668}, "sites": [["Ba", "4a", 0, 0.084, 0], ["Ba", "4a", 0, 0.3297, 0.3598], ["Ba", "8b", 0.1738, 0.2486, 0.6965], ["B", "4a", 0, 0.3213, 0.7673], ["B", "8b", 0.0651, 0.4108, -0.0021], ["B", "8b", 0.1483, 0.2519, 0.0965], ["B", "8b", 0.1638, 0.0983, 0.3069], ["B", "8b", 0.1819, 0.032, 0.0427], ["B", "8b", 0.1889, 0.4648, 0.0216], ["O", "4a", 0, 0.2413, 0.6494], ["O", "4a", 0, 0.4707, 0.038], ["O", "8b", 0.0627, 0.3595, 0.8376], ["O", "8b", 0.08, 0.3099, 0.1048], ["O", "8b", 0.1214, 0.4936, 0.503], ["O", "8b", 0.1445, 0.1424, -0.0037], ["O", "8b", 0.1561, 0.0785, 0.4611], ["O", "8b", 0.1667, 0.0014, 0.2063], ["O", "8b", 0.1706, 0.2172, 0.2549], ["O", "8b", 0.2028, 0.3399, 0.0357], ["O", "8b", 0.2414, 0.4482, 0.5245], ["F", "4a", 0, 0.0866, 0.2933]], "relaxed_in": "PBE0", "starting_structure": "a measured one from the Crystallography Open Database", "before_relaxation": {"space_group": "Cmc2_1", "cell": {"a": 18.811, "b": 10.715, "c": 8.603}, "sites": [["Ba", "4a", 0, 0.0865, 0], ["Ba", "4a", 0, 0.3266, 0.3717], ["Ba", "8b", 0.1743, 0.2508, 0.7132], ["B", "4a", 0, 0.3301, 0.7835], ["B", "8b", 0.0645, 0.4166, 0.0134], ["B", "8b", 0.1469, 0.2542, 0.1118], ["B", "8b", 0.1617, 0.0993, 0.3238], ["B", "8b", 0.1805, 0.0322, 0.059], ["B", "8b", 0.1903, 0.4664, 0.0361], ["O", "4a", 0, 0.2413, 0.6697], ["O", "4a", 0, 0.4785, 0.0554], ["O", "8b", 0.0621, 0.3686, 0.8509], ["O", "8b", 0.079, 0.3133, 0.1162], ["O", "8b", 0.1223, 0.4896, 0.5211], ["O", "8b", 0.143, 0.1431, 0.0106], ["O", "8b", 0.1534, 0.0794, 0.4788], ["O", "8b", 0.1665, 0.0025, 0.2238], ["O", "8b", 0.168, 0.2201, 0.2725], ["O", "8b", 0.2033, 0.3413, 0.0495], ["O", "8b", 0.2431, 0.4474, 0.5357], ["F", "4a", 0, 0.0881, 0.2976]]}}, "values": {"volume_Å3_per_atom": 12.24, "density_g_per_cm3": 3.8, "formation_energy_eV_per_atom": -2.823, "band_gap_eV": 7.42, "least_direct_gap_eV": 7.43, "magnetic_order": "none"}, "measured": ["Measured at an unlisted temperature: a = 18.811 Å, b = 10.715 Å and c = 8.603 Å (Wu et al., Journal of the American Chemical Society, 2013; COD 4119492). The relaxed volume is 1.6% larger. In the measured cell, the relaxed fractional coordinates put every atom within 0.13 Å of its measured place."], "notes_on_the_results": {"notes": ["Relaxed Ba₄B₁₁O₂₀F: space group Cmc2_1, 72 atoms in the primitive cell, 12.24 Å³ per atom, 3.80 g/cm³", "Neighbours: Ba1 has 2 F at 2.54 and 2.57 Å and 4 O (2 at 2.80 and 2 at 3.00 Å) [5 more O at 3.44 to 3.49 Å]. Ba2 has 7 O (4 at 2.65 to 2.69 and 3 at 3.15 to 3.18 Å) and 1 F at 2.68 Å [4 more O at 3.56 Å]. Ba3 has 10 O at 2.70 to 3.31 Å [3 more O at 3.84 to 3.91 Å]. B1, B4 and B6 have 3 O at 1.34 to 1.39 Å. B2, B3 and B5 have 4 O at 1.43 to 1.50 Å. O1 has 1 B at 1.34 Å and 3 Ba (1 at 2.68 and 2 at 3.31 Å). O2 has 2 B at 1.43 Å (118° apart) and 2 Ba at 2.65 and 3.18 Å. O3, O7, O8, O9 and O11 have 2 B at 1.36 to 1.50 Å (117 to 128° apart) and 1 Ba at 2.70 to 3.00 Å. O4, O6 and O10 have 2 B at 1.38 to 1.49 Å (118 to 121° apart) and 2 Ba at 2.69 to 3.15 Å. O5 has 2 B at 1.36 and 1.48 Å (117° apart) and 2 Ba at 3.15 and 3.28 Å. F has 3 Ba (1 at 2.54, 1 at 2.57 and 1 at 2.68 Å). The shortest Ba–B distance is 3.25 Å.", "DFT ends in this structure both from the starting structure and from a learned potential's guess. Those two relaxations were in r²SCAN, from whose result PBE0 went on.", "Formation energy: −2.823 eV per atom, from bcc Ba (space group Im-3m), α-rhombohedral B (space group R-3m), O₂ molecules and F₂ molecules.", "Magnetism: no moments.", "r²SCAN had relaxed the crystal to 12.14 Å³ per atom.", "Band gap (PBE0): 7.42 eV, indirect, from the zone-boundary point k = (1, 0, 0) to Γ. The least direct gap is 7.43 eV, at Γ. On this structure r²SCAN's gap is 5.57 eV, and its least direct gap is 5.58 eV. Here k is in the reciprocal axes of the conventional cell."]}, "run_times": {"this_calculation": ["The learned potential PET-MAD, first guess at the structure, which DFT may not use (72 atoms): 32 s on 4 vCPUs (AMD EPYC).", "r²SCAN single point, 4 runs (72 atoms): from 27 s (16 k-points, spin-polarised) to 45 s (48 k-points) on 16 vCPUs (AMD EPYC), summing to 2.3 min.", "r²SCAN single point (72 atoms, 6 k-points): 1.7 min on 4 vCPUs (Intel Xeon).", "r²SCAN relaxation, 2 runs (72 atoms): 22 s (8 k-points, 6 steps) and 41 s (16 k-points, 7 steps) on 16 vCPUs (AMD EPYC).", "PBE0 relaxation (72 atoms, 6 k-points, 6 steps): 81 s on 32 vCPUs (AMD EPYC).", "r²SCAN single point with band energies, 2 runs (72 atoms, 16 k-points): 44 s (bands at 39 k-points) and 46 s (bands at 8 k-points) on 16 vCPUs.", "PBE0 single point with band energies (72 atoms, 9 k-points, bands at 1 k-point): 63 s on 32 vCPUs (AMD EPYC).", "Together these used 2.7 vCPU-hours."]}}